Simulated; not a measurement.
{"formula": "ZrRh3", "space_group": "Pm-3m", "property": "relaxed structure and ground state", "method": {"name": "MS2", "program": "VASP 6.6.1", "in_general": "The crystal is relaxed with density functional theory in VASP, a plane-wave PAW code, using MS2, a meta-GGA functional, with spin. DFT starts from a learned potential's guess (PET-MAD or PET-OMat) where that lies near the starting structure, and from the starting structure too where the guess goes far. A few collinear magnetic orders are tried wherever a moment survives, and the relaxation keeps the starting symmetry unless such an order lowers it. All this is at 0 K, for perfectly ordered crystals, without zero-point energy, spin–orbit coupling, a Hubbard U or long-range dispersion forces. VASP gives the energies, forces and stresses, and our own optimiser moves the atoms and the cell, with the stress corrected for the finite cutoff. In our tests, runs on one structure settled in states up to 0.17 eV per atom apart, and volumes were up to 8% too small."}, "structure": {"cell": {"a": 3.915}, "sites": [["Zr", "1a", 0, 0, 0], ["Rh", "3c", 0, 0.5, 0.5]], "relaxed_in": "MS2", "starting_structure": "a measured one from the Crystallography Open Database", "before_relaxation": {"space_group": "Pm-3m", "cell": {"a": 3.92}, "sites": [["Zr", "1a", 0, 0, 0], ["Rh", "3c", 0, 0.5, 0.5]]}}, "values": {"volume_Å3_per_atom": 15.0, "density_g_per_cm3": 11.07, "formation_energy_eV_per_atom": -0.723, "band_gap_eV": 0.0, "magnetic_order": "none"}, "measured": ["Measured at an unlisted temperature: a = 3.920 Å (Institute of Physics Conference Series 37, 85, 1978; COD 1539035). The relaxed volume is 0.4% smaller."], "notes_on_the_results": {"notes": ["Relaxed ZrRh₃: space group Pm-3m, 4 atoms in the primitive cell, 15.00 Å³ per atom, 11.07 g/cm³", "Neighbours: Zr has 12 Rh at 2.77 Å [cuboctahedron]. Rh has 4 Zr at 2.77 Å and 8 Rh at 2.77 Å [cuboctahedron]. The shortest Zr–Zr distance is 3.91 Å.", "Formation energy: −0.723 eV per atom, from hcp Zr (space group P6_3/mmc) and fcc Rh (space group Fm-3m).", "Magnetism: no moments. No lower state came from starting with parallel spins.", "Band gap (MS2): none, so it is a metal. The density of states at the Fermi level, averaged over about 0.1 eV, is 0.68 per eV per atom."]}, "run_times": {"this_calculation": ["VASP, MS2 single point, 3 runs (4 atoms, light settings): from 40 s (500 k-points) to 74 s (500 k-points, spin-polarised) on 4 vCPUs, summing to 2.8 min.", "The learned potential PET-OMat, finite-difference Hessian to precondition DFT's relaxation, 2 runs (4 atoms): 14 to 16 s each on 4 vCPUs (Intel Xeon).", "VASP, MS2 relaxation (4 atoms, 500 k-points, 3 steps): 2.2 min on 4 vCPUs (AMD EPYC).", "VASP, MS2 relaxation (4 atoms, 2,048 k-points, 3 steps): 78 s on 16 vCPUs (Intel Xeon).", "VASP, MS2 single point with band energies (4 atoms, 686 k-points, bands at 85 k-points): 85 s on 4 vCPUs (Intel Xeon).", "Together these used 49 vCPU-minutes."]}}